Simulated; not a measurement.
{"title": "SiH₂Cl₂(g) → SiHCl₂* + H*, at the two atoms of one dimer (bare Si and bare Si) on Si(001)-2×1, with one Ga atom just under the site", "sort": "dissociative adsorption", "process": "epitaxy on Si from the vapour, or its doping, pretreatment or contamination", "equation": "SiH₂Cl₂(g) → SiHCl₂* + H*", "surface": "Si(001)-2×1, with one Ga atom just under the site: rows of dimers, eight to a cell. It is clean. The site is the two atoms of one dimer (Si and Si), which are bare. In the equation, * marks a group on the surface.", "molecules": ["dichlorosilane"], "series": [{"series": "dissociative adsorption, as a guest atom changes (reaction: SiH₂Cl₂(g) → SiHCl₂* + H*; crystal: Si; face: (001)-2×1; cover of the other sites: none; at the two atoms of one dimer (bare Si and bare Si))", "what_changes": "a guest atom", "here": "with one Ga atom just under the site"}, {"series": "dissociative adsorption, as the reaction changes (crystal: Si; face: (001)-2×1; cover of the other sites: none; a guest atom: with one Ga atom just under the site; at the two atoms of one dimer (bare Si and bare Si))", "what_changes": "the reaction", "here": "SiH₂Cl₂(g) → SiHCl₂* + H*"}], "method": {"slab": "The slab has 7 atomic layers, and was built at the bulk's r²SCAN+rVV10 lattice constants. Its lowest two layers are held, as is the underside's ending of H. The top's reconstruction and cover were chosen, and weren't tested against others. For this record DFT relaxed all but the 64 held atoms of the slab's 144 (GaSi₁₁₁H₃₂), in a periodic cell of 15.37 by 15.37 Å at 90° (2.36 nm²) that is 27.5 Å high.", "dft": "Plane-wave PAW DFT in our DFT code, with a cutoff of 510 eV (around which the plane waves fade out), the single k-point (0.25, 0.25), Gaussian smearing of 0.02 eV and a dipole correction. Each gas is one molecule in a box, at the same cutoff. Structures were converged on r²SCAN+rVV10's own forces, to 0.03 eV/Å unless a doubt says otherwise, by our optimiser, in which a learned potential only chooses the next point. Each energy is then a single point with a search for lower electronic states, magnetic ones included. The values in HSE06-D3(BJ), rev-vdW-DF2 and RPBE are such single points on r²SCAN+rVV10's structures, and not those methods' own minima or saddles. RPBE has no dispersion term, so can put a state that dispersion binds, as it does a large adsorbed molecule, far too high.", "search": "Paths were searched with the potential PET-MAD (PET-MAD-S 1.6, learned from r²SCAN without spin), with D3(BJ) added. From 2 choices of reacting atoms it relaxed 210 poses with the bonds half made, tried to climb from 26 of them to saddles, and drove the bonds from 20 other starts, and found 13 paths, repeats included. Some of those tries were on this slab with its other bare atoms of group IV capped by H, since the potential can let them catch the fragments. A saddle from there was only a first guess on the bare slab. 3 of the lowest paths were then tried in DFT. The record gives one that runs downhill from the gas if there is one, and otherwise the lowest, preferring those without side reactions. Each saddle has a negative curvature in DFT, and was followed down on both sides. A lower path, or another reaction altogether, may exist. Any barrier between the gas and the path's start wasn't searched for in DFT.", "zero_point_terms": "They are harmonic, from the vibrations of 11 atoms at and around the reacting bonds, with all the others held. Each is for r²SCAN+rVV10's own states, and needn't suit a method whose value is between others."}, "known_errors": ["This sort of step missed our check against measurements. Against 3 measured activation energies of hydrides' and HCl's sticking on Si(001) and Ge(001), with zero-point terms added and the lowest of our mechanisms for each, r²SCAN+rVV10 was off by 0.33 eV on average (98% of their mean size), and too low in each. On the same structures the error was 0.26 eV (77%) in HSE06-D3(BJ), 0.21 eV (62%) in rev-vdW-DF2, 0.19 eV (57%) in RPBE. An apparent activation energy of sticking is only a rough measure of the saddle's energy from the gas.", "In 94 random steps of this kind, a second search with two to four times the tries found a path more than 0.1 eV lower, or one with no barrier, in 6, where barriers averaged 1.0 eV. Six slower ones hadn't ended, and neither search can find a mechanism that wasn't among its routes.", "On our structures, mostly of non-metals, VASP's single points repeated 133 of r²SCAN+rVV10's barriers to 0.008 eV on average (1% of their mean size), and 159 reaction energies to 0.012 eV (1%). A finer k-mesh moved such values by under 0.01 eV on average (under 1%), and by 0.17 eV at most.", "Energies are electronic ones, extrapolated to no smearing, with no zero-point, thermal or entropy terms and no spin–orbit coupling. They hold for this slab and coverage, and the slab's size wasn't varied for this case."], "reacting_bonds": {"site_and_mechanism": "SiHCl₂ goes to a surface Si atom and H to the other", "bonds_to_form": ["Si145–Si12", "H148–Si11"], "bonds_to_break": ["Si145–H148"]}, "outcome": "One saddle was found on the path.", "values": [{"quantity": "barrier", "definition": "The energy of the saddle less that of the path's start.", "eV": {"r²SCAN+rVV10": 0.17, "HSE06-D3(BJ)": 0.19, "rev-vdW-DF2": 0.21, "RPBE": 0.2}, "agreement": "The slab's 3 methods with dispersion span 0.04 eV, or 24% of r²SCAN+rVV10's value.", "zero_point_term_to_add_eV": {"r²SCAN+rVV10": -0.02}}, {"quantity": "saddle's energy from the gas", "definition": "The energy of the saddle less that of the reactants apart. It's negative where the saddle lies below the gas's level.", "eV": {"r²SCAN+rVV10": -0.2, "HSE06-D3(BJ)": -0.33, "rev-vdW-DF2": -0.11, "RPBE": 0.39}, "agreement": "The slab's 3 methods with dispersion agree on the sign, and span 0.22 eV, or 110% of r²SCAN+rVV10's value. RPBE, without dispersion, has the opposite sign to r²SCAN+rVV10.", "zero_point_term_to_add_eV": {"r²SCAN+rVV10": -0.01}}, {"quantity": "reverse barrier", "definition": "The energy of the saddle less that of the path's end.", "eV": {"r²SCAN+rVV10": 2.25, "HSE06-D3(BJ)": 2.28, "rev-vdW-DF2": 2.12, "RPBE": 1.95}, "agreement": "The slab's 3 methods with dispersion span 0.16 eV, or 7% of r²SCAN+rVV10's value.", "zero_point_term_to_add_eV": {"r²SCAN+rVV10": -0.03}}, {"quantity": "largest rise", "definition": "Each method's own largest rise from one state to a later one, between the reactants and the products, among the states that it calculated. In r²SCAN+rVV10 it's from the path's start to the saddle.", "eV": {"r²SCAN+rVV10": 0.17, "HSE06-D3(BJ)": 0.19, "rev-vdW-DF2": 0.21, "RPBE": 0.39}, "agreement": "The slab's 3 methods with dispersion span 0.04 eV, or 24% of r²SCAN+rVV10's value.", "zero_point_term_to_add_eV": {"r²SCAN+rVV10": -0.02}}, {"quantity": "adsorption energy", "definition": "The energy of the path's start less that of the reactants apart. It's negative where the gas binds, before it reacts. Only places near the reacting sites were searched.", "eV": {"r²SCAN+rVV10": -0.36, "HSE06-D3(BJ)": -0.52, "rev-vdW-DF2": -0.32, "RPBE": 0.19}, "agreement": "The slab's 3 methods with dispersion agree on the sign, and span 0.20 eV, or 56% of r²SCAN+rVV10's value. RPBE, without dispersion, has the opposite sign to r²SCAN+rVV10.", "zero_point_term_to_add_eV": {"r²SCAN+rVV10": 0.01}}, {"quantity": "reaction energy", "definition": "The energy of the path's end less that of the reactants apart. It's negative where the step releases energy. The product is the minimum in which this path ends, and may not be the lowest.", "eV": {"r²SCAN+rVV10": -2.45, "HSE06-D3(BJ)": -2.6, "rev-vdW-DF2": -2.23, "RPBE": -1.57}, "agreement": "The slab's 3 methods with dispersion agree on the sign, and span 0.37 eV, or 15% of r²SCAN+rVV10's value. RPBE, without dispersion, has the same sign as r²SCAN+rVV10.", "zero_point_term_to_add_eV": {"r²SCAN+rVV10": 0.02}}], "rate_constants": {"about": "log₁₀ of rates in s⁻¹ over one saddle at one site, by harmonic transition-state theory. Each takes its method's energies, and r²SCAN+rVV10's quantum vibrations of the atoms that the zero-point terms cover, with those under 50 cm⁻¹ raised to that. The spread is that of the methods with dispersion. It isn't the whole error, since tunnelling, other paths, anharmonic motion and the other atoms' entropy are left out. None is given where a barrier is too low for the theory, or from a molecule that the method binds by under 3kT. They haven't been checked against measurements, and aren't rates of growth or etching.", "tables": [{"of": "From the gas over the saddle. It's for a free site and an ideal gas at 1 Torr, and holds while adsorbed molecules mostly desorb again. None is given where they would mostly fill the site.", "rates": [{"celsius": 400, "log10_per_second": {"r²SCAN+rVV10": 2.1, "HSE06-D3(BJ)": 3.1, "rev-vdW-DF2": 1.5, "RPBE": -2.3}, "spread_in_decades": 1.6}, {"celsius": 600, "log10_per_second": {"r²SCAN+rVV10": 2.0, "HSE06-D3(BJ)": 2.7, "rev-vdW-DF2": 1.5, "RPBE": -1.4}, "spread_in_decades": 1.2}, {"celsius": 800, "log10_per_second": {"r²SCAN+rVV10": 1.9, "HSE06-D3(BJ)": 2.5, "rev-vdW-DF2": 1.5, "RPBE": -0.8}, "spread_in_decades": 1.0}, {"celsius": 1000, "log10_per_second": {"r²SCAN+rVV10": 1.9, "HSE06-D3(BJ)": 2.4, "rev-vdW-DF2": 1.6, "RPBE": -0.4}, "spread_in_decades": 0.8}]}, {"of": "From the path's start over the saddle. The molecule can desorb instead, so this doesn't rank gases by how readily they react.", "rates": [{"celsius": 400, "log10_per_second": {"r²SCAN+rVV10": 11.0, "HSE06-D3(BJ)": 10.8, "rev-vdW-DF2": 10.7, "RPBE": null}, "spread_in_decades": 0.3}, {"celsius": 600, "log10_per_second": {"r²SCAN+rVV10": 11.2, "HSE06-D3(BJ)": 11.1, "rev-vdW-DF2": 11.0, "RPBE": null}, "spread_in_decades": 0.2}, {"celsius": 800, "log10_per_second": {"r²SCAN+rVV10": 11.4, "HSE06-D3(BJ)": 11.3, "rev-vdW-DF2": 11.2, "RPBE": null}, "spread_in_decades": 0.2}, {"celsius": 1000, "log10_per_second": {"r²SCAN+rVV10": 11.5, "HSE06-D3(BJ)": 11.4, "rev-vdW-DF2": null, "RPBE": null}}]}, {"of": "Backwards from the path's end over the saddle.", "rates": [{"celsius": 400, "log10_per_second": {"r²SCAN+rVV10": -3.9, "HSE06-D3(BJ)": -4.1, "rev-vdW-DF2": -2.9, "RPBE": -1.7}, "spread_in_decades": 1.2}, {"celsius": 600, "log10_per_second": {"r²SCAN+rVV10": -0.1, "HSE06-D3(BJ)": -0.2, "rev-vdW-DF2": 0.7, "RPBE": 1.7}, "spread_in_decades": 0.9}, {"celsius": 800, "log10_per_second": {"r²SCAN+rVV10": 2.4, "HSE06-D3(BJ)": 2.2, "rev-vdW-DF2": 3.0, "RPBE": 3.8}, "spread_in_decades": 0.8}, {"celsius": 1000, "log10_per_second": {"r²SCAN+rVV10": 4.0, "HSE06-D3(BJ)": 3.9, "rev-vdW-DF2": 4.5, "RPBE": 5.2}, "spread_in_decades": 0.6}]}]}, "notes": ["HSE06-D3(BJ)'s values are less sure, since the program warned of the surface before the step, the path's start, the saddle and the path's end (dispersion reference change)."], "states": {"about": "All of these are r²SCAN+rVV10's, unless a key names another method. An atom's number is its place in the cell, and a bonded neighbour is any atom within about 1.3 times the sum of the covalent radii, which at a saddle can be a mere contact. Energies count from the surface before the step, with any arriving gas far away. An imaginary wavenumber is from DFT's curvature along a direction that the optimiser's model gave, so its size is a lower limit. Stiff vibrations are the harmonic ones above 1300 cm⁻¹, of the atoms around the reacting bonds alone. Bader's charges are left out where their basins were doubtful, and on a slab with covalent bonds between like atoms, where their signs can mislead. Löwdin's are on another scale, and are too positive by the electrons that their orbitals miss, as their mean shows. Atoms' moments are Hirshfeld's. A slab's gap and edges are those of the whole thin slab at its k-points, surface states and underside included, so they aren't the material's own. Those points omit Γ, so they can overstate even the slab's gap, and serve only to compare states. Where a molecule has no bound empty level, its LUMO is a state of its box. The dipole is the whole cell's, and is positive where its positive end is on top.", "in_order": [{"state": "the surface before the step", "is": "a minimum", "bonded_neighbours_Å": {"Si11": "Ga23 2.34, Si27 2.34, Si12 2.35", "Si12": "Si11 2.35, Si28 2.37, Si24 2.37"}, "loewdin_charges_e": {"Si11": 0.22, "Si12": -0.11, "mean of all atoms": 0.04}, "moments_muB": {"cell": 1.0, "Si7": 0.43, "Si12": 0.11}, "gap_eV": {"r²SCAN+rVV10": 0.49, "HSE06-D3(BJ)": 0.77}, "band_edges_from_the_vacuum_eV": {"r²SCAN+rVV10": {"highest_filled": -5.21, "lowest_empty": -4.72}, "HSE06-D3(BJ)": {"highest_filled": -5.34, "lowest_empty": -4.57}}, "dipole_e_Å": -0.22}, {"state": "the arriving gas", "is": "a molecule of SiH₂Cl₂", "lengths_Å": {"Si145–H148": 1.47}, "stiff_vibrations_per_cm": [2268, 2280], "bonded_neighbours_Å": {"Si145": "H148 1.47, H149 1.47, Cl146 2.04, Cl147 2.04", "H148": "Si145 1.47"}, "loewdin_charges_e": {"Si145": 0.97, "H148": -0.08, "mean of all atoms": 0.07}, "homo_lumo_gap_eV": {"r²SCAN+rVV10": 7.38, "HSE06-D3(BJ)": 8.03}}, {"state": "the path's start", "is": "a minimum", "energy_eV": -0.36, "lengths_Å": {"Si145–Si12": 3.85, "H148–Si11": 1.86, "Si145–H148": 1.53}, "stiff_vibrations_per_cm": [1861, 2293], "bonded_neighbours_Å": {"Si11": "H148 1.86, Si27 2.34, Si12 2.39, Ga23 2.37", "Si12": "Si28 2.38, Si11 2.39, Si24 2.39", "Si145": "H149 1.47, H148 1.53, Cl146 2.03, Cl147 2.03", "H148": "Si145 1.53, Si11 1.86"}, "loewdin_charges_e": {"Si11": 0.22, "Si12": -0.17, "Si145": 0.99, "H148": -0.09, "mean of all atoms": 0.04}, "moments_muB": {"cell": 1.0, "Si7": 0.39}, "gap_eV": {"r²SCAN+rVV10": 0.5, "HSE06-D3(BJ)": 0.79}, "dipole_e_Å": -0.05}, {"state": "the saddle", "is": "a saddle", "energy_eV": -0.2, "lengths_Å": {"Si145–Si12": 2.82, "H148–Si11": 1.67, "Si145–H148": 1.61}, "angles_deg": {"H148–Si145–Si12": 82, "Si145–H148–Si11": 117}, "imaginary_wavenumber_per_cm": 75, "stiff_vibrations_per_cm": [1321, 1597, 2251], "bonded_neighbours_Å": {"Si11": "H148 1.67, Si27 2.34, Si12 2.38, Si145 2.79, Ga23 2.38", "Si12": "Si28 2.35, Si24 2.37, Si11 2.38, Si145 2.82", "Si145": "H149 1.47, H148 1.61, Cl146 2.04, Cl147 2.08, Si11 2.79, Si12 2.82", "H148": "Si145 1.61, Si11 1.67"}, "loewdin_charges_e": {"Si11": 0.23, "Si12": -0.15, "Si145": 0.94, "H148": -0.06, "mean of all atoms": 0.04}, "moments_muB": {"cell": 1.0, "Si7": 0.4}, "gap_eV": {"r²SCAN+rVV10": 0.51, "HSE06-D3(BJ)": 0.8}, "dipole_e_Å": -0.28}, {"state": "the path's end", "is": "a minimum", "energy_eV": -2.45, "lengths_Å": {"Si145–Si12": 2.33, "H148–Si11": 1.49, "Si145–H148": 3.85}, "stiff_vibrations_per_cm": [2157, 2233], "bonded_neighbours_Å": {"Si11": "H148 1.49, Si27 2.35, Si12 2.40, Ga23 2.37", "Si12": "Si145 2.33, Si28 2.34, Si24 2.37, Si11 2.40", "Si145": "H149 1.48, Cl147 2.06, Cl146 2.07, Si12 2.33", "H148": "Si11 1.49"}, "loewdin_charges_e": {"Si11": 0.15, "Si12": 0.0, "Si145": 0.8, "H148": -0.04, "mean of all atoms": 0.04}, "moments_muB": {"cell": 1.0, "Si8": 0.51}, "gap_eV": {"r²SCAN+rVV10": 0.65, "HSE06-D3(BJ)": 0.99}, "dipole_e_Å": -0.22}]}, "structures": {"about": "Positions in Å of the reacting groups and the atoms that hold them, with the vacuum along +z. The slab is periodic in its plane, so two bonded atoms may be printed a cell apart. The minima and saddles are r²SCAN+rVV10's.", "the path's start": "Si11 8.67 7.75 14.72; Si12 10.99 7.75 15.31; Ga23 7.64 5.79 13.89; Si24 11.47 5.94 13.83; Si27 7.83 9.73 13.79; Si28 11.44 9.53 13.79; Si145 7.93 7.12 17.56; Cl146 8.33 8.25 19.19; Cl147 6.05 6.35 17.62; H148 7.93 8.10 16.39; H149 8.93 6.06 17.39", "the saddle": "Si11 8.61 7.77 14.76; Si12 10.95 7.74 15.18; Ga23 7.65 5.78 13.88; Si24 11.47 5.88 13.80; Si27 7.83 9.76 13.80; Si28 11.45 9.57 13.78; Si145 9.29 7.72 17.47; Cl146 10.25 9.42 18.06; Cl147 7.75 7.56 18.85; H148 8.15 7.95 16.35; H149 9.92 6.40 17.57", "the path's end": "Si11 8.44 7.88 15.10; Si12 10.83 7.75 14.97; Ga23 7.59 5.98 13.95; Si24 11.49 5.81 13.79; Si27 7.83 9.75 13.83; Si28 11.44 9.62 13.70; Si145 11.85 8.00 17.05; Cl146 13.85 7.51 16.93; Cl147 11.70 9.98 17.60; H148 8.04 7.97 16.53; H149 11.30 7.21 18.17"}, "run_times": ["relaxations with the learned potential PET-MAD and D3(BJ) (144 atoms): 55 s on 8 vCPUs (AMD EPYC).", "r²SCAN+rVV10 relaxation in our DFT code, with the learned potential PET-MAD choosing the steps, 5 runs (144 to 149 atoms): 186 to 645 s each on 16 vCPUs (AMD EPYC).", "r²SCAN+rVV10 single point in our DFT code, with a search for lower electronic states, 8 runs (144 to 149 atoms): 172 to 342 s each on 16 vCPUs (AMD EPYC, Intel Xeon).", "search for the step's paths with the learned potential PET-MAD and D3(BJ), 2 runs (149 to 163 atoms): 2,790 to 4,727 s each on 16 vCPUs (AMD EPYC).", "r²SCAN+rVV10 relaxation of a molecule in our DFT code, with the learned potential PET-MAD choosing the steps (5 atoms): 17 s on 8 vCPUs (AMD EPYC).", "r²SCAN+rVV10 single point of a molecule in our DFT code, with a search for lower electronic states (5 atoms): 21 s on 8 vCPUs (AMD EPYC).", "r²SCAN+rVV10 search for saddles and their ends in our DFT code, with the learned potential PET-MAD choosing the steps (149 atoms): 3,890 s on 16 vCPUs (Intel Xeon).", "rev-vdW-DF2 single point of a molecule in our DFT code, with a search for lower electronic states (5 atoms): 11 s on 8 vCPUs (AMD EPYC).", "RPBE single point of a molecule in our DFT code, with a search for lower electronic states (5 atoms): 7 s on 8 vCPUs (AMD EPYC).", "HSE06-D3(BJ) single point of a molecule in our DFT code, with a search for lower electronic states (5 atoms): 16 s on 8 vCPUs (AMD EPYC).", "rev-vdW-DF2 single point in our DFT code, with a search for lower electronic states (144 atoms): 149 s on 16 vCPUs (Intel Xeon).", "RPBE single point in our DFT code, with a search for lower electronic states (144 atoms): 149 s on 16 vCPUs (AMD EPYC).", "HSE06-D3(BJ) single point in our DFT code, with a search for lower electronic states (144 atoms): 23 s on one H200.", "rev-vdW-DF2 single points on 3 structures in our DFT code, with a search for lower electronic states (149 atoms): 559 s on 16 vCPUs (Intel Xeon).", "RPBE single points on 3 structures in our DFT code, with a search for lower electronic states (149 atoms): 417 s on 16 vCPUs (AMD EPYC).", "HSE06-D3(BJ) single points on 3 structures in our DFT code, with a search for lower electronic states (149 atoms): 62 s on one H200.", "r²SCAN+rVV10 force constants by finite differences in our DFT code, 4 runs (144 to 149 atoms): 796 to 2,459 s each on 16 vCPUs (AMD EPYC).", "r²SCAN+rVV10 force constants by finite differences in our DFT code (5 atoms): 58 s on 8 vCPUs (AMD EPYC)."]}